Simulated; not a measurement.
{"formula": "CaCuBi2", "space_group": "P4/nmm", "property": "plasma frequency and Fermi velocity", "method": {"name": "r²SCAN+rVV10", "program": "The DFT code and BoltzTraP2 26.3.1", "known_error": "In our tests on 28 metals, its plasma frequencies missed the measured ones by 13% in the median and were mostly too high, most of all in the magnets Fe and FeSn, at 1.7 and 2.6 times the measured."}, "notes": ["BoltzTraP2 interpolated the bands from 11745 irreducible k-points. The sums over the Fermi surface are at 300 K, without spin–orbit coupling. The plasma frequency is Drude's, unscreened. All electrons are taken to have one mean free path λ, which isn't calculated. Correlations that make electrons heavier are left out."], "structure": {"origin_choice": 2, "cell": {"a": 4.523, "c": 9.883}, "sites": [["Ca", "2c", 0.25, 0.25, 0.2341], ["Cu", "2a", 0.75, 0.25, 0], ["Bi", "2b", 0.75, 0.25, 0.5], ["Bi", "2c", 0.25, 0.25, 0.8477]], "relaxed_in": "r²SCAN+rVV10", "starting_structure": "a calculated one from the Alexandria database"}, "values": {"plasma_frequency_eV": 4.76, "rms_fermi_velocity_1e5_m_per_s": 7.33, "resistivity_times_mean_free_path_1e-16_ohm_m2": 17.4, "lowest_plasma_frequency_eV": 2.99, "highest_plasma_frequency_eV": 5.43, "resistivity_times_mean_free_path_along_best_axis_1e-16_ohm_m2": 13.9, "resistivity_times_mean_free_path_along_worst_axis_1e-16_ohm_m2": 34.9}, "ground_state": {"method": "r²SCAN+rVV10", "program": "dft", "energy_above_hull_meV_per_atom": 74, "magnetic_order": "none"}, "notes_on_the_results": {"notes": ["The plasma frequency is 5.43 eV in the ab plane and 2.99 along c, with a root mean square of 4.76. On their own k-mesh, these sums have 0.41 states per eV and atom at the Fermi level.", "The resistivity times λ is 13.9 × 10⁻¹⁶ Ω m² in the ab plane and 34.9 along c, with a harmonic mean of 17.4.", "The remaining notes are on the crystal's structure and ground state.", "Spin–orbit coupling takes the ground state's density of states at the Fermi level from 0.39 to 0.47 per eV per atom."]}, "run_times": {"this_property": ["r²SCAN+rVV10 single point with band energies (8 atoms, 216 k-points, bands at 50 k-points): 17 s on 4 vCPUs (AMD EPYC).", "r²SCAN+rVV10 single point with band energies, 20 runs (8 atoms, 216 k-points): from 12 s (bands at 115 k-points) to 39 s (bands at 1,617 k-points) on 16 vCPUs (AMD EPYC), summing to 9.0 min.", "BoltzTraP2, band interpolation and Boltzmann transport, 5 runs (8 atoms, 6 bands): from 6 s (50 irreducible k-points) to 21 s (1,617 irreducible k-points) on 4 vCPUs, summing to 50 s.", "BoltzTraP2, band interpolation and Boltzmann transport, 2 runs (8 atoms, 6 bands): 95 s (4,389 irreducible k-points) and 12 min (11,745 irreducible k-points) on 32 vCPUs (AMD EPYC).", "Together these used 9.8 vCPU-hours."]}}